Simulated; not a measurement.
{"material": "amorphous Zn₃₈Ga₃₅In₂₇ oxide", "nominal_atomic_percent": {"Ga": 15.15, "In": 11.69, "O": 56.71, "Zn": 16.45}, "how_its_cells_were_made": "The learned potential PET-MAD-S 1.6 cooled 6 melts of about 97 atoms (starting temperature 3100 to 3700 K) at 67 to 80 K/ps, with its pressure corrected to DFT's, to 45% of their starting temperature, and then to 300 K in a few ps. VASP, in r²SCAN+rVV10 without spin, then relaxed each glass's atoms and volume at 0 K. Springs kept the hot anions from pairing. So fast a quench leaves more disorder than a real glass has, and the composition may really crystallise or unmix.", "cell": "Number 2 of 6. One cell's values scatter about the glass's.", "atoms_in_the_cell": {"Ga": 14, "In": 12, "O": 55, "Zn": 16}, "structure": {"method": "A learned potential's quench, last relaxed in r²SCAN+rVV10 by our DFT code.", "cubic_cell_side_angstrom": 10.733, "positions_angstrom": {"Ga": [[1.23, 8.62, 6.17], [0.08, 4.28, 8.98], [3.28, 0.13, 2.5], [4.53, 9.11, 5.82], [9.32, 9.52, 9.37], [8.27, 8.29, 1.52], [9.6, 0.16, 6.56], [2.96, 6.24, 5.76], [2.47, 6.02, 1.18], [9.56, 8.52, 4.25], [5.87, 1.91, 2.41], [0.61, 7.96, 0.23], [5.46, 6.67, 7.81], [1.24, 0.5, 0.05]], "In": [[7.8, 3.6, 0.73], [3.8, 3.13, 0.7], [9.44, 0.48, 1.83], [8.38, 6.23, 9.18], [5.48, 6.33, 0.51], [8.03, 5.74, 3.98], [9.49, 2.73, 4.66], [6.87, 0.17, 5.12], [4.67, 4.69, 3.43], [10.15, 5.7, 1.63], [4.14, 1.82, 5.58], [6.01, 1.76, 8.18]], "O": [[7.48, 2.33, 9.71], [3.79, 6.18, 7.4], [9.14, 7.14, 2.86], [2.94, 0.71, 4.22], [4.07, 6.33, 2.19], [10.24, 1.33, 0.12], [3.73, 5.11, 10.68], [2.89, 9.32, 6.65], [3.35, 3.19, 2.75], [1.22, 6.79, 6.1], [9.52, 7.27, 0.26], [10.44, 1.99, 2.91], [6.11, 5.5, 4.6], [1.25, 4.7, 1.93], [1.94, 2.35, 0.01], [8.25, 1.48, 5.88], [5.88, 8.29, 6.92], [3.61, 7.65, 4.72], [0.28, 9.73, 7.3], [9.1, 7.05, 5.41], [5.9, 10.7, 9.43], [4.56, 0.98, 1.41], [10.02, 5.69, 8.13], [1.72, 6.71, 10.28], [10.43, 2.75, 8.03], [0.64, 9.09, 4.4], [7.55, 1.53, 1.66], [5.3, 0.29, 6.59], [3.56, 9.1, 2.25], [1.48, 0.14, 1.88], [0.09, 1.17, 5.54], [0.46, 3.98, 5.14], [7.23, 5.4, 10.64], [8.81, 0.18, 8.29], [5.4, 3.11, 6.77], [8.21, 8.25, 8.57], [2.59, 1.75, 7.07], [8.74, 4.37, 2.49], [1.82, 4.3, 8.43], [4.48, 2.3, 9.58], [5.38, 7.43, 9.5], [5.81, 1.81, 4.18], [6.55, 7.65, 1.78], [1.16, 7.34, 1.93], [3.22, 4.63, 4.96], [9.97, 4.21, 10.69], [2.52, 10.63, 9.61], [7.02, 5.8, 7.56], [8.83, 9.59, 2.86], [0.21, 9.55, 10.26], [8.31, 9.77, 0.26], [8.59, 9.58, 5.59], [5.63, 9.45, 4.36], [5.79, 3.65, 1.7], [8.54, 4.36, 5.49]], "Zn": [[0.44, 2.96, 1.15], [7.16, 0.59, 10.71], [0.99, 2.71, 6.56], [5.07, 8.15, 3.01], [10.3, 5.57, 6.17], [0.99, 0.56, 3.95], [2.06, 10.68, 7.74], [2.77, 2.7, 8.78], [4.21, 0.38, 10.21], [1.8, 3.94, 3.75], [9.28, 1.84, 9.16], [7.86, 7.96, 6.59], [6.32, 8.99, 8.81], [2.19, 8.27, 3.33], [6.74, 4.33, 6.23], [2.81, 5.83, 8.98]]}}, "density": {"method": "The volume that VASP's r²SCAN+rVV10 gave after the learned potential's quench.", "known_error": "It was 4% from the measured density (root mean square) in 45 oxide glasses and dense films.", "g_per_cm3": 5.75}, "thermal_conductivity": {"method": "Calculated by the harmonic theory of Allen and Feldman, in r²SCAN+rVV10 without spin, by our plane-wave PAW DFT code. That relaxed the cell's atoms again at its volume, to 0.003 eV/Å, and found its force constants by perturbation theory, at 500 eV and Γ. They were interpolated to 4×4×4 wavevectors, with the long-ranged forces of the Born charges. A mode's diffusivity sums its couplings to the others by the heat flux, and we gave that sum's delta function a Gaussian's standard deviation of 1 meV, which is four spacings of the lower half of the modes. The modes have Bose–Einstein statistics, and the structure is frozen at every temperature. Anharmonicity, the long free paths of sound waves, any electrons' heat and a film's interfaces are left out.", "known_error": "It usually reads low, and it failed its check on films. For about 55 bulk oxide glasses at room temperature, it gave a median 0.8 of the measured value, and 0.65 to 1.1 for eight in ten. About a quarter of those were measured as diffusivities, which we multiplied by our own heat capacities. For 19 oxide and nitride films the median was 0.8 too, but that range was 0.5 to 1.6, and it predicted the changes between one laboratory's films no better than assuming none. In–Zn and In–Ga–Zn oxides read 0.45 to 0.75, and no oxide of Hf or Zr could be checked. Other temperatures are nearly unchecked, and the cold values can be much lower still, as Si₃N₄'s was at 100 K.", "at_300_k_w_per_m_k": 0.738, "along_x_y_and_z_at_300_k_w_per_m_k": [0.758, 0.695, 0.762], "by_temperature_w_per_m_k": {"100 K": 0.439, "150 K": 0.562, "200 K": 0.644, "250 K": 0.7, "300 K": 0.738, "400 K": 0.785, "500 K": 0.81, "600 K": 0.824}}, "dielectric_response": {"method": "Perturbation theory in r²SCAN+rVV10 by our DFT code, on a shifted 2×2×2 mesh, with the ions' part from the harmonic modes at Γ. One soft mode can dominate that part in a cell.", "known_error": "These weren't themselves checked against measurements. In 356 oxide cells both constants were a median 2% above those of a method in VASP, whose static constant erred by about 25% against measured oxides. That one was 1.6 to 1.8 times too high for five of nine films with much La or Zr, and only 0.4 to 0.6 of the four highest measured constants, those of Nb₂O₅, SrTa₂O₆, LaLuO₃ and a bismuth borate.", "electronic_dielectric_constant": 4.0, "static_dielectric_constant": 12.3, "mean_born_charges_e": {"Ga": 2.86, "In": 3.13, "O": -2.03, "Zn": 2.13}}, "run_times": ["r²SCAN+rVV10 relaxation, perturbation theory with a field and Allen–Feldman sums in our DFT code (97 atoms): 699 s on 16 vCPUs (AMD EPYC)."]}